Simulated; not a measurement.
{"formula": "K2Pb2S3", "space_group": "I2_13", "property": "electric field gradients and quadrupole couplings", "method": {"name": "r²SCAN+rVV10", "program": "dft", "known_error": "In our tests on 74 crystals, 83 quadrupole couplings of various elements lay typically 10% from the measured ones, and within 25% four times in five, though small ones can be far off."}, "notes": ["The gradients are for atoms at rest. Vzz is the tensor's principal value of largest size. A coupling is the size of eQVzz/h, for the isotope's tabulated quadrupole moment Q (Stone, IAEA, INDC(NDS)-0833, 2021).", "Spin–orbit coupling is left out, which can move the gradients at and beside Pb. In our tests it moved some heavy elements' by next to nothing, and Bi's in Bi₂Se₃ by over half.", "We haven't compared a gradient at Pb with measurement, so the known error doesn't cover it.", "The remaining notes are on the crystal's structure and ground state.", "Without spin–orbit coupling, the gap in r²SCAN+rVV10 of a compound of Pb, Bi or Po can be far wider than the real one, as it is in PbTe and Bi₂Te₃.", "With spin–orbit coupling a gap in r²SCAN+rVV10 is usually too narrow, so it needn't be nearer the real one than the gap without."], "values": {"sites": {"K": {"Vzz_1e21_V_per_m2": 0.22, "asymmetry": 0.0, "Vzz_axis": "along ⟨111⟩", "isotope": "39K", "quadrupole_coupling_size_MHz": 0.319, "highest_NQR_line_MHz": 0.16}, "Pb": {"Vzz_1e21_V_per_m2": -11.0, "asymmetry": 0.0}, "S": {"Vzz_1e21_V_per_m2": 11.8, "asymmetry": 0.34, "isotope": "33S", "quadrupole_coupling_size_MHz": 19.8, "highest_NQR_line_MHz": 10.1}}}, "structure": {"cell": {"a": 9.415}, "sites": [["K", "8a", 0.0538, 0.0538, 0.0538], ["Pb", "8a", 0.2789, 0.2789, 0.2789], ["S", "12b", 0.3398, 0, 0.25]], "relaxed_in": "r²SCAN+rVV10", "starting_structure": "a calculated one, made by putting other elements into a structure from the Materials Project or the Crystallography Open Database and relaxing it with the learned potential PET-OMat"}, "ground_state": {"method": "r²SCAN+rVV10", "program": "dft", "energy_above_hull_meV_per_atom": 44, "magnetic_order": "none"}, "notes_on_the_results": {"notes": ["Among the atoms of K, Vzz lies along 4 different directions.", "The remaining notes are on the crystal's structure and ground state.", "The crystal lies 44 meV per atom above another structure of this formula, one from our own calculations in space group Fdd2."]}, "run_times": {"this_property": ["r²SCAN+rVV10 single point with electric field gradients (14 atoms, 5×5×5 k-mesh): 11 s on 4 vCPUs (AMD EPYC)."]}}